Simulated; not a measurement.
{"property": "local vibrational modes of a defect", "host": "bulk 2H-MoS₂", "formula": "MoS2", "defect": "Cl on a site of S paired with O on a site of S", "symbol": "Cl_S–O_S", "charge": "0", "space_group_of_the_host": "P6_3/mmc", "series": ["Local modes of O on a site of S paired with another defect, in bulk 2H-MoS₂", "Local modes of Cl_S–O_S in bulk 2H-MoS₂, by charge", "Local modes of Cl_S–O_S(0) across hosts"], "method": "Every value is calculated by DFT, and not measured, in the plane-wave PAW program VASP 6.6.1, and is in the meta-GGA r²SCAN unless it's under another method's name. The cell has 72 sites, on the measured lattice (Physical Review B 65, 0921051, 2002), with one mean-value k-point, a cutoff of 500 eV and the PAW files Cl_GW, Mo_sv_GW, O_GW_new and S_GW. Each run began with a rough one in PBEsol. The form and spin that it starts from were the lowest at this charge in HSE06, in a search of many sites, shapes and spins in our DFT code, on an earlier build, in which this charge is stable for some Fermi levels. That leaves out states whose carrier spreads into the host's bands. Such a search misses a lower form in about 4% of cases. r²SCAN relaxed that start, and moved the light atom (O#1) by ±0.02 Å along three axes. The other force constants began as the perfect supercell's in r²SCAN, with guessed springs for new bonds. Those that a local mode needs were then calculated, by further moves along it, until at least 95% of it lay along calculated moves. That analysis is by our own code. To compare methods, the screened hybrid HSE06 and the GGAs PBEsol and RPBE were each set to relax the defect in that cell, and to move it there along the highest of those modes, up to three (only the highest of a degenerate set), allowing for a small change in their shape. All keep that one lattice. Each method's own would change its values. There is no dispersion term, spin–orbit coupling, temperature or zero-point expansion of the lattice.", "lab_check": "For modes of heavier atoms, r²SCAN passed a check against 45 measured lines in semiconductors, with none in an oxide. It found no mode for one. Its harmonic values of the rest were 2.0% off on average and 9% at worst, and its changes between defects in one host were 8% off, with the right sign in 269 of the 270 that were over 3%. HSE06 was about 2% off, and PBEsol and RPBE 3 to 4% too low. Over both H and heavier atoms, 45 isotope shifts were 4.6% off. Most of the measured lines were read in abstracts, reviews and tables, and no mode in a gap of the host's bands was among them.", "known_error": "In 95 defects in oxides, nitrides and other crystals with wide gaps, a cell of about twice this size changed local modes by 0.5% on average and 2.6% at most, but for one that relaxed otherwise. A 2×2×2 k-mesh changed those of about 120 defects by 0.2% on average and 3% at most. Harder PAW files at 950 eV changed 115 defects' modes by 0.5% on average and 7% at most. Moving every atom changed three defects' by at most 0.2%. A mode near a band's edge can count as local in one cell and not in another, and one can be missed if it's weakly localised, above all in a gap, or if it lies mostly on a displaced neighbour. Under 1,000 cm⁻¹ HSE06's values, which come from its forces, are now and then rough. ", "definitions": "A local mode here lies outside the perfect crystal's phonon bands (over 1% above their top, or in a gap and 2.5% clear of them), and has at least 30% of its kinetic energy on the light atoms and their neighbours. The defect's other atoms may have modes of their own, which are given apart, and only where they were calculated and lie over 2% above the bands. The point group is that of the atoms within about 3 Å of the defect, to 0.05 Å. Modes that it makes degenerate are given as one, at their mean, since the cell's shape and its k-points can split them, and can lower the point group too. Wavenumbers are harmonic unless they're called anharmonic, and are for each element's commonest isotope. Whether a mode shows in infrared absorption or Raman scattering isn't calculated. A light atom's force constants and own wavenumbers are with every other atom held, along its three principal axes, and aren't lines of a spectrum. Its quartiles are those of the wavenumbers among which its kinetic energy along that axis is shared once all atoms move. Inside the host's bands these are rough, since they rest mostly on the perfect crystal's force constants, and are no sharp lines. A small v is a vacancy.", "structure_in_r²SCAN": {"shape": "One O lies 0.58 Å from a 3-fold site of S, with 3 Mo at 2.02 to 2.06 Å. One Cl lies 0.30 Å from a 3-fold site of S, with 3 Mo at 2.49 to 2.70 Å, 1 O at 2.81 Å and 4 S at 3.11 to 3.19 Å. Those two atoms are 2.81 Å apart.", "point_group": "Cs", "atoms_Å": {"O#1": "0.000 0.000 0.000", "Mo#2": "1.560 0.898 0.907", "Mo#3": "-1.571 0.872 1.015", "Mo#4": "-0.023 -1.794 1.018", "Cl#5": "-0.101 -0.058 2.807"}, "largest_force_left_eV/Å": 0.008}, "electrons_in_r²SCAN": {"net_spin_μB": 1, "moments_in_the_atoms'_spheres_μB": {"Mo#2": 0.48, "Mo#3": 0.15, "Mo#4": 0.13, "Cl#5": 0.06}, "least_gap_within_one_spin_at_the_k_point_eV": 0.44, "energies_of_other_net_spins_above_it_unrelaxed_eV": {"3 μB": 1.18}}, "top_of_the_host's_phonon_bands_in_r²SCAN": "476 cm⁻¹, from the force constants of a perfect cell of 120 sites. Those lack the long-range field of the longest longitudinal optical waves, which may lie higher, or in a gap. Without that field a gap among the optical bands can also close, and a mode in it then isn't listed.", "local_modes": [{"r²SCAN_wavenumber_cm⁻¹": 521, "degeneracy": 1, "lies": "9% above the host's phonon bands", "motion": "It mainly stretches Mo#2–O#1.", "shares_of_its_kinetic_energy": {"O#1": 0.82, "Mo#2": 0.1}, "moves_for_a_longest_of_1": {"O#1": "-0.57 -0.26 -0.78", "Mo#2": "0.10 0.05 0.09", "Mo#3": "-0.01 0.02 0.04", "Mo#4": "0.02 -0.03 0.05", "Cl#5": "0.00 0.00 0.06"}, "changes_of_bonds_with_those_moves": {"O#1–Mo#2": 1.05, "O#1–Mo#4": 0.2, "O#1–Mo#3": 0.1}, "direction_of_O#1's_move": "39° from the c axis", "isotopes_in_r²SCAN": [{"change": "¹⁸O in place of ¹⁶O at O#1", "wavenumber_cm⁻¹": 498, "shift_cm⁻¹": -23.0}], "by_method_cm⁻¹": {"r²SCAN": 521, "HSE06": 531, "PBEsol": 510, "RPBE": 502}, "methods'_range_as_%_of_their_mean": 5.7}, {"r²SCAN_wavenumber_cm⁻¹": 506, "degeneracy": 1, "lies": "6% above the host's phonon bands", "shares_of_its_kinetic_energy": {"O#1": 0.84, "Mo#4": 0.05, "Mo#3": 0.05}, "moves_for_a_longest_of_1": {"O#1": "0.71 0.43 -0.56", "Mo#3": "-0.07 0.01 0.06", "Mo#4": "-0.03 -0.07 0.06", "Cl#5": "0.01 0.00 0.07"}, "changes_of_bonds_with_those_moves": {"O#1–Mo#2": -0.52, "O#1–Mo#4": 0.75, "O#1–Mo#3": 0.72}, "direction_of_O#1's_move": "56° from the c axis", "isotopes_in_r²SCAN": [{"change": "¹⁸O in place of ¹⁶O at O#1", "wavenumber_cm⁻¹": 482, "shift_cm⁻¹": -23.5}], "by_method_cm⁻¹": {"r²SCAN": 506, "HSE06": 511, "PBEsol": 500, "RPBE": 486}, "methods'_range_as_%_of_their_mean": 4.9}, {"r²SCAN_wavenumber_cm⁻¹": 499, "degeneracy": 1, "lies": "5% above the host's phonon bands, but so near them that the longest longitudinal optical waves, which the cell lacks, may reach it", "shares_of_its_kinetic_energy": {"O#1": 0.88, "Mo#3": 0.05, "Mo#4": 0.05}, "moves_for_a_longest_of_1": {"O#1": "0.48 -0.88 -0.05", "Mo#3": "-0.06 0.07 0.04", "Mo#4": "-0.03 0.08 -0.03"}, "changes_of_bonds_with_those_moves": {"O#1–Mo#4": -0.82, "O#1–Mo#3": 0.85}, "direction_of_O#1's_move": "87° from the c axis", "isotopes_in_r²SCAN": [{"change": "¹⁸O in place of ¹⁶O at O#1", "no_value": "It then mixes with other modes, or no longer counts as local."}], "by_method_cm⁻¹": {"r²SCAN": 499, "HSE06": 504, "PBEsol": 495, "RPBE": 483}, "methods'_range_as_%_of_their_mean": 4.2}], "light_atoms_in_r²SCAN": [{"atom": "O#1", "neighbours_Å": {"Mo#2": 2.016, "Mo#4": 2.063, "Mo#3": 2.063}, "principal_axes": [{"axis": "-0.83 -0.41 -0.39", "force_constant_eV/Å²": 14.3, "own_wavenumber_cm⁻¹": 493, "quartiles_cm⁻¹": [510, 520, 520]}, {"axis": "0.20 -0.85 0.48", "force_constant_eV/Å²": 13.4, "own_wavenumber_cm⁻¹": 477, "quartiles_cm⁻¹": [500, 500, 510]}, {"axis": "-0.53 0.32 0.79", "force_constant_eV/Å²": 13.3, "own_wavenumber_cm⁻¹": 475, "quartiles_cm⁻¹": [500, 510, 510]}]}], "bonds_by_method_Å": {"mean from O#1 to Mo#2, Mo#4 and Mo#3": {"r²SCAN": 2.047, "HSE06": 2.04, "PBEsol": 2.044, "RPBE": 2.063}}, "host_crystal": {"primitive_cell_Å": ["3.1690 0.0000 0.0000", "-1.5845 2.7444 0.0000", "0.0000 0.0000 12.3240"], "supercell_matrices": {"72 sites": [[2, 4, 0], [2, -2, 0], [-1, 0, -1]]}}, "run_times": ["r²SCAN relaxation, force constants and local modes, in VASP, in the small cell (72 atoms): 3,697 s on 16 vCPUs (AMD EPYC).", "HSE06 relaxation and displacements, in VASP, in the small cell (72 atoms): 24,886 s on 32 vCPUs (AMD EPYC).", "PBEsol relaxation and displacements, in VASP, in the small cell (72 atoms): 1,052 s on 16 vCPUs (AMD EPYC).", "RPBE relaxation and displacements, in VASP, in the small cell (72 atoms): 1,369 s on 16 vCPUs (AMD EPYC).", "r²SCAN single point at another spin, in VASP, in the small cell (72 atoms): 513 s on 16 vCPUs (AMD EPYC)."]}